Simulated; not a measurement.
{"formula": "Rb2PbCl4", "space_group": "Pbam", "property": "Bader charges", "method": {"name": "r²SCAN+rVV10, with Bader's analysis of the density", "program": "our DFT code", "known_error": "In our tests on over 100 crystals, our DFT code's and VASP's mean charges of an element differed by 0.01 e in the median, and by about 0.3 e at most, in perchlorates, where our DFT code's match a calculation with all the electrons."}, "notes": ["A Bader charge is not an oxidation state: in a salt it's usually smaller, and in an alloy it also counts how the atoms share the space.", "Our own script averages the atoms' charges, and gives any maximum of the density on a bond between two like atoms of a non-metal or metalloid to those atoms.", "The values leave out spin–orbit coupling.", "The remaining notes are on the crystal's structure and ground state.", "Without spin–orbit coupling, the gap in r²SCAN+rVV10 of a halide of Tl or Pb is typically about 10% too narrow.", "With spin–orbit coupling a gap in r²SCAN+rVV10 is usually too narrow, so it needn't be nearer the real one than the gap without."], "structure": {"cell": {"a": 8.088, "b": 12.731, "c": 4.514}, "sites": [["Rb", "4g", 0.0803, 0.3191, 0], ["Pb", "2b", 0, 0, 0.5], ["Cl", "4g", 0.2207, 0.0525, 0], ["Cl", "4h", 0.1393, 0.7951, 0.5]], "relaxed_in": "r²SCAN+rVV10", "starting_structure": "a calculated one from the Alexandria database"}, "values": {"mean_charges_e": {"Rb": 0.86, "Pb": 1.33, "Cl": -0.76}, "mean_basin_volumes_Å3": {"Rb": 27.4, "Pb": 24.9, "Cl": 35.2}}, "ground_state": {"method": "r²SCAN+rVV10", "program": "our DFT code", "energy_above_hull_meV_per_atom": 18, "magnetic_order": "none"}, "notes_on_the_results": {"notes": ["The basins leave out 5% of the cell, where the density is under 0.001 electrons per bohr³."]}, "run_times": {"this_property": ["Our DFT code, r²SCAN+rVV10 single point with Bader charges (14 atoms, 96 k-points): 12 s on 16 vCPUs (Intel Xeon)."]}}